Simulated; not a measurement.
{"material": "amorphous SiO₂/largely crystalline HfO₂ with an oxide layer of 50% Lu and 50% Y", "family": "dipole layers between amorphous silica and largely crystalline hafnia", "design": {"dopant": "Lu", "codopant": "Y", "share": 50}, "added_cations_1e14_per_cm2": {"Lu": 3.63, "Y": 3.63}, "method": "Learned potentials made this structure. NEP89 quenched the two films, and PET-MAD relaxed them, and then, with every mass set to 25 u, melted the middle of the stack at 5000 K, held it at 3200 K for 4.5 ps, cooled it to 1400 K in 9 ps and then to 100 K, and relaxed it. r²SCAN at 500 eV (PAW, Γ point, dipole correction) then relaxed it for up to 12 steps, towards 0.12 eV/Å. Atoms tagged 0 stayed where the potentials put them, and those tagged 2 moved as one body. The undoped stacks' and crystalline oxides' values were calculated beforehand in the DFT code, with the same PAW files. A threshold shift is the vacuum step of a blank, which is the same stack with a layer of HfO₂, less this stack's.", "check_against_measurements": "This method missed its check: for six elements, differences between mean shifts were 0.32 V off, where 0.25 was allowed and predicting no change gives 0.44. That supports a large change's direction, and not its size. The other quantities are unchecked. No measured shift was compared for Lu. Measured with Y alone, in other stacks: −0.14 V for 0.1 nm of its oxide, and −0.22 V for 0.7 nm (Zheng et al., IEEE Transactions on Electron Devices, 2022).", "limits": "There is no silicon channel, gate metal or fixed charge, and the layer was put at the interface by hand. The potentials have no explicit long-range electrostatics. PET-MAD's energies favour large dipoles more than r²SCAN's do, so it probably exaggerates differences between layers. The slab's free faces can set its gap. The melt's height is fixed by an assumed volume for each oxide, which the added thickness mostly repeats.", "note": "This is one small glass. Its step scatters from glass to glass by 0.6 to 1.2 V, depending on the layer, so only the mean of many is a prediction. A state's shares are as the DFT code divides it among the atoms, and another division would give other shares.", "zero_of_the_shifts": "The blank only adds HfO₂ to HfO₂, which should shift nothing, yet its vacuum step lies 0.26 ± 0.05 V from that of the stack with no layer, for an unknown cause. So the zero of these shifts is unsure by about that much, and those from the blank were mostly more negative than the measured ones.", "threshold_shift_of_all_cells_V": {"mean": -0.373, "standard_error": 0.077, "cells": 128, "mean_from_the_stack_with_no_layer": -0.108}, "r2SCAN": {"vacuum_step_hafnia_less_silica_eV": -1.824, "slab_gap_eV": 3.991, "highest_filled_state_shares": {"O": 0.88, "Si": 0.03, "Hf": 0.0, "Y": 0.0, "Lu": 0.09}, "lowest_empty_state_shares": {"O": 0.39, "Si": 0.0, "Hf": 0.61, "Y": 0.0, "Lu": 0.0}, "threshold_shift_V": -0.179, "largest_force_left_eV_per_angstrom": 0.119, "dopants": {"Lu": {"effective_coordination_number": 5.48, "oxygen_bond_angstrom": 2.217, "share_of_its_oxygens_on_Si": 0.45, "share_of_its_oxygens_on_Hf": 0.59}, "Y": {"effective_coordination_number": 5.21, "oxygen_bond_angstrom": 2.272, "share_of_its_oxygens_on_Si": 0.52, "share_of_its_oxygens_on_Hf": 0.52}}, "Si_O_Si_bridges": 40, "oxygens_on_one_Si": 16, "O_O_bonds": 0}, "structure_from_the_learned_potentials": {"cell_angstrom": [10.5, 10.5, 30.0], "elements": "O O Si O Si Si Si O O O O Si O O O O O O O Si O Si O Si O Si Si O O Si O Si O O O O O Si O O Si O Si Si O O Si O O O O Si Si O O O Si O Si O O O O O O O O Si O Si Si O Hf O O Hf O Hf O O Hf O Hf O O O O O Hf Hf O O Hf O O O O Hf O O Hf O O O O O O O Hf Hf O O O O Hf O Hf O Hf Hf O O Hf Hf Hf O O Hf O O Hf O Hf O O O O Hf O Hf O O O O O O Y O Lu O O Y Y O O O O O Lu O Y O Lu Lu", "tags": "01110001101101101001010101101101101111000100010111111011000110001001110122111111122221211221121121211211112212212122222112221121222221112211212111111111111111111111", "positions_angstrom": [[1.367, 3.552, 9.412], [1.76, 1.69, 13.641], [6.959, 4.762, 9.909], [2.544, 3.919, 11.915], [2.68, 0.043, 7.617], [1.785, 3.06, 7.916], [7.221, 2.867, 6.301], [5.224, 0.59, 13.689], [8.416, 4.843, 17.008], [1.906, 1.447, 7.849], [4.998, 8.392, 13.456], [3.684, 7.916, 12.659], [5.672, 4.278, 9.004], [0.434, 2.393, 11.526], [10.148, 2.015, 16.229], [3.459, 10.0, 8.963], [2.778, 4.83, 14.656], [0.466, 3.497, 6.991], [2.461, 7.602, 8.943], [1.945, 8.932, 14.965], [6.526, 1.433, 5.9], [10.26, 6.222, 12.436], [8.234, 2.994, 7.653], [7.578, 10.09, 10.918], [9.153, 5.465, 6.923], [7.307, 5.033, 12.776], [7.088, 2.446, 11.409], [6.089, 9.77, 7.134], [7.988, 1.104, 11.305], [5.989, 9.698, 13.346], [8.081, 5.749, 9.242], [10.427, 9.106, 11.225], [5.538, 2.122, 11.231], [5.876, 3.805, 6.514], [6.264, 9.673, 11.722], [0.212, 7.594, 11.679], [6.463, 5.368, 11.377], [1.134, 3.763, 11.023], [10.291, 7.312, 8.236], [7.688, 7.738, 7.712], [4.943, 3.433, 7.825], [0.533, 10.336, 12.104], [8.811, 6.591, 8.044], [9.366, 3.856, 6.771], [3.839, 0.305, 6.47], [3.694, 8.42, 11.109], [5.399, 0.698, 6.866], [7.371, 3.357, 12.807], [8.663, 5.884, 12.574], [4.593, 3.739, 13.289], [0.304, 5.078, 11.383], [9.305, 2.524, 14.89], [0.443, 1.321, 12.762], [5.242, 8.067, 8.924], [7.75, 3.413, 10.29], [0.345, 6.35, 13.9], [3.756, 8.474, 9.495], [8.5, 3.417, 5.382], [6.584, 8.789, 8.301], [3.616, 6.286, 12.65], [3.062, 9.978, 15.564], [1.533, 9.385, 7.321], [3.312, 3.668, 7.614], [7.314, 9.8, 9.35], [3.837, 2.127, 15.501], [0.505, 9.265, 9.714], [5.182, 1.82, 8.056], [3.548, 0.78, 16.4], [0.442, 9.446, 15.084], [3.349, 4.772, 13.122], [1.046, 8.33, 8.5], [7.326, 9.517, 14.173], [8.457, 9.467, 23.084], [4.959, 0.403, 24.611], [6.823, 6.325, 18.54], [10.291, 7.701, 20.446], [1.408, 4.016, 20.908], [1.486, 5.168, 18.931], [6.871, 3.666, 18.888], [3.325, 9.347, 19.011], [8.455, 10.009, 19.04], [10.204, 5.335, 22.802], [1.452, 4.216, 23.088], [3.207, 0.079, 22.8], [3.205, 5.327, 22.793], [8.426, 6.569, 20.623], [10.207, 0.084, 22.792], [5.25, 4.634, 16.638], [10.354, 2.634, 20.515], [6.707, 6.803, 24.184], [1.455, 0.401, 24.612], [1.621, 6.656, 20.419], [5.157, 10.317, 19.142], [1.452, 2.843, 24.562], [2.242, 1.237, 17.299], [7.059, 1.008, 19.443], [4.952, 2.845, 24.566], [6.815, 6.207, 16.264], [3.204, 2.801, 22.606], [10.214, 6.29, 18.822], [6.549, 2.618, 20.529], [8.454, 5.655, 24.618], [10.186, 8.947, 18.863], [9.595, 1.451, 13.69], [8.456, 3.648, 20.903], [1.423, 9.134, 20.93], [10.205, 8.058, 22.605], [6.706, 8.056, 22.601], [6.671, 7.652, 20.474], [10.206, 6.805, 24.19], [4.956, 5.654, 24.607], [5.025, 9.183, 20.975], [10.207, 2.808, 22.604], [8.467, 9.131, 20.944], [3.207, 6.8, 24.181], [3.206, 8.052, 22.597], [10.208, 1.551, 24.186], [6.708, 0.084, 22.794], [6.707, 1.549, 24.19], [3.169, 2.721, 20.525], [7.758, 2.506, 15.443], [8.457, 0.402, 24.612], [1.456, 9.466, 23.083], [3.206, 1.55, 24.19], [8.495, 5.173, 19.056], [1.603, 1.489, 20.39], [8.456, 8.097, 24.558], [3.232, 7.92, 20.449], [4.955, 8.095, 24.555], [8.458, 2.843, 24.56], [4.956, 4.212, 23.087], [6.707, 5.331, 22.796], [8.456, 4.218, 23.09], [4.714, 1.452, 20.273], [2.064, 7.558, 15.858], [1.417, 4.923, 16.881], [1.458, 8.095, 24.556], [4.957, 9.466, 23.084], [8.366, 0.045, 17.137], [3.364, 6.162, 16.272], [1.458, 5.654, 24.614], [10.156, 3.732, 18.867], [6.701, 2.805, 22.609], [9.709, 1.125, 19.345], [3.188, 6.319, 18.312], [6.745, 5.306, 14.314], [1.662, 2.937, 15.679], [8.49, 7.317, 15.958], [8.887, 9.357, 15.451], [5.069, 7.156, 16.182], [8.83, 9.175, 11.314], [8.468, 2.295, 17.582], [1.348, 10.427, 18.901], [2.43, 8.583, 13.434], [3.116, 3.808, 18.906], [4.896, 6.675, 20.424], [4.984, 3.932, 20.922], [10.09, 3.916, 14.654], [10.176, 5.805, 15.771], [6.662, 8.949, 18.923], [3.904, 1.765, 12.546], [4.854, 0.508, 17.321], [5.734, 3.241, 15.039], [4.996, 5.072, 18.88]]}, "structure_after_r2SCAN": {"cell_angstrom": [10.5, 10.5, 30.0], "elements": "O O Si O Si Si Si O O O O Si O O O O O O O Si O Si O Si O Si Si O O Si O Si O O O O O Si O O Si O Si Si O O Si O O O O Si Si O O O Si O Si O O O O O O O O Si O Si Si O Hf O O Hf O Hf O O Hf O Hf O O O O O Hf Hf O O Hf O O O O Hf O O Hf O O O O O O O Hf Hf O O O O Hf O Hf O Hf Hf O O Hf Hf Hf O O Hf O O Hf O Hf O O O O Hf O Hf O O O O O O Y O Lu O O Y Y O O O O O Lu O Y O Lu Lu", "tags": "01110001101101101001010101101101101111000100010111111011000110001001110122111111122221211221121121211211112212212122222112221121222221112211212111111111111111111111", "positions_angstrom": [[1.367, 3.552, 9.412], [2.056, 1.349, 13.452], [7.005, 4.688, 9.876], [2.842, 3.61, 11.726], [2.68, 0.043, 7.617], [1.785, 3.06, 7.916], [7.221, 2.867, 6.301], [5.547, 0.452, 13.669], [8.641, 4.177, 16.761], [1.906, 1.447, 7.849], [5.106, 8.215, 13.366], [3.853, 7.596, 12.57], [5.672, 4.278, 9.004], [0.736, 2.079, 11.363], [10.413, 1.527, 15.954], [3.459, 10.0, 8.963], [2.973, 4.547, 14.418], [0.466, 3.497, 6.991], [2.461, 7.602, 8.943], [2.216, 8.402, 14.948], [6.526, 1.433, 5.9], [10.318, 6.03, 12.497], [8.234, 2.994, 7.653], [7.695, 9.965, 10.893], [9.153, 5.465, 6.923], [7.419, 4.756, 12.698], [7.268, 2.274, 11.238], [6.089, 9.77, 7.134], [8.205, 0.964, 11.184], [6.17, 9.466, 13.313], [8.081, 5.749, 9.242], [10.493, 8.872, 11.201], [5.739, 1.88, 11.013], [5.876, 3.805, 6.514], [6.366, 9.569, 11.687], [0.258, 7.328, 11.589], [6.507, 5.167, 11.378], [1.33, 3.552, 11.04], [10.291, 7.312, 8.236], [7.688, 7.738, 7.712], [4.943, 3.433, 7.825], [0.729, 9.973, 12.133], [8.811, 6.591, 8.044], [9.366, 3.856, 6.771], [3.839, 0.305, 6.47], [3.734, 8.335, 11.107], [5.399, 0.698, 6.866], [7.515, 3.089, 12.676], [8.76, 5.588, 12.388], [4.799, 3.341, 13.166], [0.605, 4.802, 11.74], [9.55, 2.176, 14.7], [0.706, 1.022, 12.609], [5.242, 8.067, 8.924], [7.846, 3.341, 10.17], [0.024, 6.434, 14.046], [3.756, 8.474, 9.495], [8.5, 3.417, 5.382], [6.584, 8.789, 8.301], [3.962, 5.966, 12.42], [3.422, 9.462, 15.272], [1.533, 9.385, 7.321], [3.312, 3.668, 7.614], [7.314, 9.8, 9.35], [4.07, 1.637, 15.488], [0.505, 9.265, 9.714], [5.182, 1.82, 8.056], [3.84, 0.195, 16.236], [0.787, 9.042, 15.242], [3.636, 4.461, 12.936], [1.046, 8.33, 8.5], [7.524, 9.11, 14.043], [8.736, 8.336, 22.693], [5.238, -0.729, 24.22], [7.031, 5.338, 18.394], [10.539, 6.707, 20.075], [1.694, 2.911, 20.561], [1.735, 4.18, 18.735], [7.142, 2.632, 18.499], [3.612, 8.348, 18.618], [8.732, 8.937, 18.564], [10.483, 4.204, 22.411], [1.731, 3.085, 22.697], [3.486, -1.052, 22.408], [3.484, 4.195, 22.402], [8.722, 5.519, 20.316], [10.486, -1.047, 22.4], [5.396, 4.041, 16.414], [10.632, 1.541, 20.126], [6.986, 5.671, 23.793], [1.734, -0.73, 24.221], [1.815, 5.59, 20.206], [5.43, 9.279, 18.748], [1.731, 1.712, 24.171], [2.516, 0.489, 17.152], [7.362, -0.059, 19.078], [5.23, 1.713, 24.175], [6.984, 5.611, 16.208], [3.483, 1.669, 22.215], [10.474, 5.318, 18.452], [6.822, 1.538, 20.136], [8.733, 4.524, 24.227], [10.464, 7.911, 18.442], [9.831, 1.21, 13.431], [8.719, 2.551, 20.53], [1.695, 8.076, 20.52], [10.484, 6.926, 22.214], [6.984, 6.925, 22.21], [6.933, 6.625, 20.101], [10.485, 5.674, 23.799], [5.235, 4.522, 24.216], [5.312, 8.121, 20.571], [10.486, 1.677, 22.213], [8.752, 8.084, 20.525], [3.486, 5.668, 23.79], [3.485, 6.921, 22.206], [10.486, 0.42, 23.795], [6.986, -1.048, 22.403], [6.986, 0.418, 23.798], [3.432, 1.62, 20.119], [8.01, 1.986, 15.222], [8.736, -0.73, 24.221], [1.735, 8.335, 22.692], [3.485, 0.418, 23.799], [8.757, 4.154, 18.775], [1.867, 0.405, 19.999], [8.734, 6.965, 24.166], [3.496, 6.841, 20.018], [5.234, 6.963, 24.164], [8.737, 1.712, 24.168], [5.234, 3.08, 22.696], [6.986, 4.2, 22.405], [8.735, 3.087, 22.698], [5.001, 0.379, 19.924], [2.366, 7.08, 15.918], [1.752, 4.255, 16.68], [1.737, 6.964, 24.165], [5.236, 8.334, 22.692], [8.688, -0.846, 16.718], [3.615, 5.576, 16.173], [1.737, 4.523, 24.222], [10.448, 2.77, 18.565], [6.98, 1.673, 22.218], [9.98, 0.077, 18.935], [3.448, 5.492, 18.249], [6.909, 4.948, 14.232], [1.943, 2.362, 15.518], [8.628, 6.746, 16.06], [9.239, 8.474, 15.011], [5.281, 6.622, 16.162], [8.895, 8.98, 11.301], [8.693, 1.261, 17.24], [1.617, 9.386, 18.436], [2.518, 7.934, 13.408], [3.368, 2.852, 18.578], [5.173, 5.616, 20.208], [5.253, 2.833, 20.548], [10.314, 3.586, 14.517], [10.353, 5.262, 15.886], [6.934, 7.916, 18.498], [4.154, 1.415, 12.287], [5.169, -0.196, 17.072], [5.97, 2.614, 14.812], [5.229, 4.062, 18.642]]}, "run_times": ["melt and quench of 2 cells with the learned potential PET-MAD, 64 runs (164 atoms): 2,047 to 5,212 s each on 4 vCPUs (AMD EPYC, Intel Xeon).", "r²SCAN relaxation, 128 runs (164 atoms): 135 to 1,045 s each on 16 vCPUs (AMD EPYC, Intel Xeon).", "HSE06 single point, 4 runs (164 atoms): 810 to 1,024 s each on 16 vCPUs (Intel Xeon)."]}